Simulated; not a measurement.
{"formula": "Ir", "space_group": "Fm-3m", "property": "the elastic constants, and the bulk, shear and Young's moduli", "method": {"name": "small strains, starting from the crystal as relaxed in PBEsol", "program": "our DFT code", "run_in": "PBEsol", "as_run": ["Our DFT code strained the relaxed crystal, in PBEsol."], "in_general": "The cell is strained slightly along each independent direction, its atoms are relaxed, and the elastic constants are read from the stresses, in the ground state's own method and magnetic order. The moduli are Hill's means for a dense polycrystal at 0 K. They say how a perfect crystal gives at first, and nothing of when it yields or breaks. Our DFT code, VASP or ABINIT gives the forces and stresses, and our own scripts fit the constants to them. Outside our DFT code they also relax the atoms, and they correct VASP's stress for its cutoff."}, "notes": ["Our DFT code strained the relaxed crystal, in PBEsol."], "values": {"bulk_modulus_in_GPa": 389, "shear_modulus_in_GPa": 243, "Young's_modulus_in_GPa": 604}, "structure": {"cell": {"a": 3.83}, "sites": [["Ir", "4a", 0, 0, 0]], "relaxed_in": "PBEsol", "starting_structure": "a measured one from the Crystallography Open Database"}, "notes_on_the_results": {"notes": ["Elastic constants in GPa (atoms relaxed under strains of about 2%): C₁₁ = 647, C₁₂ = 260, C₄₄ = 284.", "A polycrystal, by Hill's mean: bulk modulus 389 GPa, shear modulus 243 GPa, Young's modulus 604 GPa, Poisson's ratio 0.24."]}, "run_times": {"this_calculation": ["Our DFT code, PBEsol relaxation in a fixed cell for the elastic constants, 2 runs (1 atom, 30×30×30 k-mesh, 1 step): 7 to 13 s each on 4 vCPUs."]}}